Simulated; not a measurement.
{"formula": "HgZn2Se3", "space_group": "Cc", "property": "point defect", "of": {"defect": "Zn on Hg's site"}, "method": {"name": "DD-RSH-CAM supercell at one k-point, with the atoms held where r²SCAN+rVV10 left them after a search in PBEsol, and corrected for its size", "program": "VASP 6.6.1, with our DFT code for the band gap and the permittivities, and pydefect 0.10.1 for the correction", "known_error": "This sort of defect wasn't checked systematically, but donors' levels deeper than 0.1 eV were 0.4 eV from measured ones on average, and anion vacancies' 0.2 eV."}, "notes": ["Charges from +2 to −2 were calculated, in a supercell of 48 atoms whose images lie 10.8 Å apart. There, at one mean-value k-point, away from Γ, VASP relaxed 17 defect structures with PBEsol, and then, with r²SCAN+rVV10, the best at each charge that the defect held. A relaxation stops, often at its first step in the second functional, once it is predicted to gain under 4 meV more in the first or 8 meV in the second, and that gain is counted. One that runs out of steps may have up to 50 meV left. The size correction (after Kumagai and Oba) uses a static permittivity of 12.6 to 13.4 by axis.", "An electron that might trap itself beside it wasn't sought. Only the nearest neighbours are listed, so longer bonds may be left out.", "The remaining notes are on the crystal's structure and ground state.", "Without spin–orbit coupling, a narrow gap in r²SCAN+rVV10 of a compound of Sb, Te, Hg or Tl can be too wide as well as too narrow.", "With spin–orbit coupling a gap in r²SCAN+rVV10 is usually too narrow, so it needn't be nearer the real one than the gap without."], "structure": {"cell": {"a": 7.094, "b": 12.335, "c": 7.073, "beta": 109.09}, "sites": [["Hg", "4a", 0, 0.0873, 0], ["Zn", "4a", 0.0025, 0.417, 0.0037], ["Zn", "4a", 0.0034, 0.2545, 0.5056], ["Se", "4a", 0.1055, 0.4184, 0.3698], ["Se", "4a", 0.1379, 0.2629, 0.8726], ["Se", "4a", 0.1405, 0.0947, 0.3961]], "relaxed_in": "r²SCAN+rVV10", "starting_structure": "a calculated one from the Alexandria database"}, "values": {"host_band_gap_eV": 1.88, "stable_charges": [0], "transition_levels": []}, "ground_state": {"method": "r²SCAN+rVV10", "program": "our DFT code", "energy_above_hull_meV_per_atom": 15, "magnetic_order": "none"}, "notes_on_the_results": {"notes": ["VASP then ran DD-RSH-CAM on one of the defect's structures and on the perfect cell, with the atoms held. Those are the states that were stable in r²SCAN or might become so, and the hybrid hasn't tested any other charge. The valence-band top is the perfect cell's highest level, moved by r²SCAN's step from its k-point to the true top, and the gap of 1.9 eV is DD-RSH-CAM's by our DFT code. These values leave out spin–orbit coupling, which narrows the ground state's gap by 0.11 eV. DD-RSH-CAM's share of exact exchange falls from 100% at short range to 13% at long range, which is the inverse of the crystal's electronic permittivity, and is half way between at 0.4 Å.", "The defect is neutral at every Fermi level, with no level found in the gap. No positive state was found to be stable in the gap. No negative state was found to be stable in the gap.", "Counting from the valence-band top, the study from r²SCAN+rVV10's energies, in HSE06's gap of 1.4 eV, has no level in the gap.", "At a charge of 0, it has 4 Se at 2.47 to 2.49 Å, where Hg had 4 Se at 2.65 Å."]}, "run_times": {"this_property": ["Our DFT code, r²SCAN DFPT permittivity and Born charges with their ground state (12 atoms, 100 k-points, further k-points of its own for the field's response): 8 s on one H100 GPU.", "Our DFT code, RPA@r²SCAN dielectric matrix at one q-point with its ground state (12 atoms, 3 k-points, 1,220 empty bands, 150 eV screening cutoff): 30 s on 16 vCPUs (AMD EPYC).", "Our DFT code, DD-RSH-CAM single point (12 atoms, 4×4×4 k-mesh): 4.8 min on 16 vCPUs (AMD EPYC).", "Our DFT code, r²SCAN single point, 2 runs (12 atoms): 14 s (36 k-points) and 34 s (135 k-points) on 4 vCPUs (AMD EPYC).", "Our DFT code, r²SCAN single point with band energies (12 atoms, 100 k-points, bands at 150 k-points): 22 s on 16 vCPUs (AMD EPYC).", "Our DFT code, r²SCAN single point with band energies, 2 runs (12 atoms): 22 s (4×4×4 k-mesh, bands at 4 k-points) and 26 s (100 k-points, bands at 5 k-points) on 4 vCPUs (AMD EPYC).", "Our DFT code, HSE06 single point (12 atoms, 4×4×4 k-mesh): 2.6 min on 16 vCPUs (AMD EPYC).", "Our DFT code, r²SCAN DFPT Γ-point phonons, permittivity and Born charges with their ground state (12 atoms, 100 k-points, further k-points of its own for the field's response): 3.1 min on 16 vCPUs (AMD EPYC).", "pydefect, finite-size charge corrections, 14 runs: 2 to 3 s each on 4 vCPUs, summing to 31 s.", "Its runs, timed or not, include those on the perfect crystal, and the semilocal search for the defect's structures."]}}